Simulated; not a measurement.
{"series": "A free film of a compound in the phase cubic (Fm-3m) with (111) faces, 5 layers of cations thick, at -3% biaxial strain, bare", "what_changes": "the compound", "about": "These values are gathered from the members' own records, and the series may have further members that aren't given here. A pair of members is compared in the methods that have both. The methods disagree on it if two put it in opposite orders, each by more than any stated margin, and it's otherwise too close to tell if one is within that margin. Signs are counted likewise. A percentage is null where the mean size is within the margin. Agreement between methods doesn't show that they're right.", "quantities": [{"quantity": "the mean surface energy of its two faces, in J/m²", "methods_and_checks": ["Single points, in VASP unless another code is named, on r²SCAN+rVV10 structures that the learned potential PET-MAD searched, at 0 K with static nuclei. One-shot HSE06 is HSE06's energy and levels on r²SCAN+rVV10's orbitals, without self-consistency. r²SCAN+rVV10's bare surface energies, as means over Wulff shapes, against 17 measured on oxides, nearly all by calorimetry on powders: 28% off on average (our mark is 25%), and 7 are too large in size; the changes between them are 79% off (mark 50%), and 37 of 49 go the right way. This missed our marks. The measurements disagree too: monoclinic ZrO2 has 3.45 J/m² by its heat of solution (Radha et al., 2009), and 1.93 by that of adsorbing water (Drazin and Castro, 2015). r²SCAN+rVV10's shifts of the outer atoms, against 18 from diffraction on TiO2, Al2O3, MgO and ZnO: 64% off on average (our mark is 40%), and 12 are too large in size; 16 of 18 have the right sign. This missed our marks. A search with twice the effort, from another seed, found a lower form, by over 0.02 J/m², in 0 of 40 bare films that keep their phase. The largest gain was 0.00 J/m², or 0% of their mean surface energy. The records give the forms so found, but a film with no such start may have missed as much."], "members": [{"member": "HfO2", "note": "It keeps its phase only while its symmetry is held.", "r²SCAN+rVV10": 1.035, "r²SCAN": 0.77, "PBEsol": 0.743, "LDA": 1.009, "one-shot HSE06": 0.659}, {"member": "ZrO2", "note": "It keeps its phase only while its symmetry is held.", "r²SCAN+rVV10": 0.996, "r²SCAN": 0.751, "PBEsol": 0.752, "LDA": 1.009, "one-shot HSE06": 0.674}], "agreement": {"margin": 0.02, "all methods": {"on_each_member's_sign": {"agree": 2, "disagree": 0}, "on_each_pair's_order": {"agree": 0, "disagree": 0, "too_close_to_tell": 1}}, "r²SCAN against r²SCAN+rVV10": {"on_each_member's_sign": {"agree": 2, "disagree": 0}, "on_each_pair's_order": {"agree": 0, "disagree": 0, "too_close_to_tell": 1}, "mean_difference": -0.255, "mean_absolute_difference_as_percent_of_the_mean_size": 25.1, "mean_absolute_difference_in_changes_between_members_as_percent_of_their_mean_size": 51.3}, "PBEsol against r²SCAN+rVV10": {"on_each_member's_sign": {"agree": 2, "disagree": 0}, "on_each_pair's_order": {"agree": 0, "disagree": 0, "too_close_to_tell": 1}, "mean_difference": -0.268, "mean_absolute_difference_as_percent_of_the_mean_size": 26.4, "mean_absolute_difference_in_changes_between_members_as_percent_of_their_mean_size": 123.1}, "LDA against r²SCAN+rVV10": {"on_each_member's_sign": {"agree": 2, "disagree": 0}, "on_each_pair's_order": {"agree": 0, "disagree": 0, "too_close_to_tell": 1}, "mean_difference": -0.0065, "mean_absolute_difference_as_percent_of_the_mean_size": 1.9, "mean_absolute_difference_in_changes_between_members_as_percent_of_their_mean_size": 100.0}, "one-shot HSE06 against r²SCAN+rVV10": {"on_each_member's_sign": {"agree": 2, "disagree": 0}, "on_each_pair's_order": {"agree": 0, "disagree": 0, "too_close_to_tell": 1}, "mean_difference": -0.349, "mean_absolute_difference_as_percent_of_the_mean_size": 34.4, "mean_absolute_difference_in_changes_between_members_as_percent_of_their_mean_size": 138.5}}}, {"quantity": "the film's energy over the compound's usual crystal, in meV per cation", "methods_and_checks": ["Single points, in VASP unless another code is named, on r²SCAN+rVV10 structures that the learned potential PET-MAD searched, at 0 K with static nuclei. One-shot HSE06 is HSE06's energy and levels on r²SCAN+rVV10's orbitals, without self-consistency. r²SCAN+rVV10's bare surface energies, as means over Wulff shapes, against 17 measured on oxides, nearly all by calorimetry on powders: 28% off on average (our mark is 25%), and 7 are too large in size; the changes between them are 79% off (mark 50%), and 37 of 49 go the right way. This missed our marks. The measurements disagree too: monoclinic ZrO2 has 3.45 J/m² by its heat of solution (Radha et al., 2009), and 1.93 by that of adsorbing water (Drazin and Castro, 2015). r²SCAN+rVV10's shifts of the outer atoms, against 18 from diffraction on TiO2, Al2O3, MgO and ZnO: 64% off on average (our mark is 40%), and 12 are too large in size; 16 of 18 have the right sign. This missed our marks. A search with twice the effort, from another seed, found a lower form, by over 0.02 J/m², in 0 of 40 bare films that keep their phase. The largest gain was 0.00 J/m², or 0% of their mean surface energy. The records give the forms so found, but a film with no such start may have missed as much."], "members": [{"member": "HfO2", "note": "It keeps its phase only while its symmetry is held.", "r²SCAN+rVV10": 535.5, "r²SCAN": 504.9, "PBEsol": 456.0, "LDA": 459.7, "one-shot HSE06": 474.7}, {"member": "ZrO2", "note": "It keeps its phase only while its symmetry is held.", "r²SCAN+rVV10": 461.4, "r²SCAN": 433.3, "PBEsol": 387.3, "LDA": 381.6, "one-shot HSE06": 405.8}], "agreement": {"margin": 3.0, "all methods": {"on_each_member's_sign": {"agree": 2, "disagree": 0}, "on_each_pair's_order": {"agree": 1, "disagree": 0}}, "r²SCAN against r²SCAN+rVV10": {"on_each_member's_sign": {"agree": 2, "disagree": 0}, "on_each_pair's_order": {"agree": 1, "disagree": 0}, "mean_difference": -29.3, "mean_absolute_difference_as_percent_of_the_mean_size": 5.9, "mean_absolute_difference_in_changes_between_members_as_percent_of_their_mean_size": 3.4}, "PBEsol against r²SCAN+rVV10": {"on_each_member's_sign": {"agree": 2, "disagree": 0}, "on_each_pair's_order": {"agree": 1, "disagree": 0}, "mean_difference": -76.8, "mean_absolute_difference_as_percent_of_the_mean_size": 15.4, "mean_absolute_difference_in_changes_between_members_as_percent_of_their_mean_size": 7.3}, "LDA against r²SCAN+rVV10": {"on_each_member's_sign": {"agree": 2, "disagree": 0}, "on_each_pair's_order": {"agree": 1, "disagree": 0}, "mean_difference": -77.8, "mean_absolute_difference_as_percent_of_the_mean_size": 15.6, "mean_absolute_difference_in_changes_between_members_as_percent_of_their_mean_size": 5.4}, "one-shot HSE06 against r²SCAN+rVV10": {"on_each_member's_sign": {"agree": 2, "disagree": 0}, "on_each_pair's_order": {"agree": 1, "disagree": 0}, "mean_difference": -58.2, "mean_absolute_difference_as_percent_of_the_mean_size": 11.7, "mean_absolute_difference_in_changes_between_members_as_percent_of_their_mean_size": 7.0}}}, {"quantity": "the film's gap, in eV", "methods_and_checks": ["Single points, in VASP unless another code is named, on r²SCAN+rVV10 structures that the learned potential PET-MAD searched, at 0 K with static nuclei. One-shot HSE06 is HSE06's energy and levels on r²SCAN+rVV10's orbitals, without self-consistency. The crystals' ionisation energies in HSE06, one-shot or self-consistent, against 9 from photoemission on oxides and GaN: 7% off on average (our mark is 10%), and 3 are too large in size; the changes between them are 71% off (mark 50%), and 24 of 27 go the right way. This missed our marks. A search with twice the effort, from another seed, found a lower form, by over 0.02 J/m², in 0 of 40 bare films that keep their phase. The largest gain was 0.00 J/m², or 0% of their mean surface energy. The records give the forms so found, but a film with no such start may have missed as much. One-shot gaps are wider than self-consistent ones by 10% in TiO2, 32% in CeO2, and within 5% of them in our other compounds that had both."], "members": [{"member": "HfO2", "note": "It keeps its phase only while its symmetry is held.", "r²SCAN+rVV10": 4.59, "one-shot HSE06": 5.77}, {"member": "ZrO2", "note": "It keeps its phase only while its symmetry is held.", "r²SCAN+rVV10": 4.15, "one-shot HSE06": 5.35}], "agreement": {"margin": 0.05, "one-shot HSE06 against r²SCAN+rVV10": {"on_each_member's_sign": {"agree": 2, "disagree": 0}, "on_each_pair's_order": {"agree": 1, "disagree": 0}, "mean_difference": 1.19, "mean_absolute_difference_as_percent_of_the_mean_size": 27.2, "mean_absolute_difference_in_changes_between_members_as_percent_of_their_mean_size": 4.5}}}, {"quantity": "the crystal's ionisation energy through the film's faces, as their mean, in eV", "methods_and_checks": ["Single points, in VASP unless another code is named, on r²SCAN+rVV10 structures that the learned potential PET-MAD searched, at 0 K with static nuclei. One-shot HSE06 is HSE06's energy and levels on r²SCAN+rVV10's orbitals, without self-consistency. The crystals' ionisation energies in HSE06, one-shot or self-consistent, against 9 from photoemission on oxides and GaN: 7% off on average (our mark is 10%), and 3 are too large in size; the changes between them are 71% off (mark 50%), and 24 of 27 go the right way. This missed our marks. A search with twice the effort, from another seed, found a lower form, by over 0.02 J/m², in 0 of 40 bare films that keep their phase. The largest gain was 0.00 J/m², or 0% of their mean surface energy. The records give the forms so found, but a film with no such start may have missed as much. One-shot gaps are wider than self-consistent ones by 10% in TiO2, 32% in CeO2, and within 5% of them in our other compounds that had both."], "members": [{"member": "HfO2", "note": "It keeps its phase only while its symmetry is held.", "r²SCAN+rVV10": 7.47, "one-shot HSE06": 8.17}, {"member": "ZrO2", "note": "It keeps its phase only while its symmetry is held.", "r²SCAN+rVV10": 7.47, "one-shot HSE06": 8.17}], "agreement": {"margin": 0.05, "one-shot HSE06 against r²SCAN+rVV10": {"on_each_member's_sign": {"agree": 2, "disagree": 0}, "on_each_pair's_order": {"agree": 0, "disagree": 0, "too_close_to_tell": 1}, "mean_difference": 0.7, "mean_absolute_difference_as_percent_of_the_mean_size": 9.4, "mean_absolute_difference_in_changes_between_members_as_percent_of_their_mean_size": null}}}, {"quantity": "the mean surface stress, in N/m", "methods_and_checks": ["Single points, in VASP unless another code is named, on r²SCAN+rVV10 structures that the learned potential PET-MAD searched, at 0 K with static nuclei. One-shot HSE06 is HSE06's energy and levels on r²SCAN+rVV10's orbitals, without self-consistency. It hasn't been checked against measurements. A search with twice the effort, from another seed, found a lower form, by over 0.02 J/m², in 0 of 40 bare films that keep their phase. The largest gain was 0.00 J/m², or 0% of their mean surface energy. The records give the forms so found, but a film with no such start may have missed as much."], "members": [{"member": "HfO2", "note": "It keeps its phase only while its symmetry is held.", "r²SCAN+rVV10": 6.39}, {"member": "ZrO2", "note": "It keeps its phase only while its symmetry is held.", "r²SCAN+rVV10": 5.89}]}]}